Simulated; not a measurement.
{"formula": "InGa2Sn", "space_group": "P4/mmm", "property": "orbital make-up of the electronic states", "method": {"name": "r²SCAN, with Löwdin's projections of the states", "program": "our DFT code", "known_error": "In our tests on 61 crystals, our DFT code and VASP agreed within 0.05 eV on a centre and 1 point on a share nine times in ten, but another choice of orbitals often changes a share by 10 to 60% of itself, and typically moves a centre by 0.1 eV, or by 0.3 for an early metal's d and 0.7 for a metal's p."}, "notes": ["Our DFT code projects the states on free atoms' orbitals, made orthogonal by Löwdin's method, and our own script averages over energy, so counts and shares are approximate.", "A shell's centre is the mean energy of the middle 80% of its filled states, over all its element's atoms, and its marks are the means around their 10% and 90% points. Its count includes its share of the bonds, so a formally empty shell has one too.", "Energies are from the Fermi level, and states are counted down to −17 eV. A shell may have gaps between its marks, so its centre is a mean and needn't be a level. Weight in a distant band can pull a mark far out, and the centre too.", "Densities of states are of both spins, and are converged to about 5%, except beside narrow peaks and in dips. Those at the Fermi level are averaged over about 0.1 eV, so beside a steep edge they take in its tail.", "The rest of the states lies in shells that aren't named, such as most elements' outer s, or in no orbital, as between the atoms.", "These states are calculated without spin–orbit coupling, which would split In 5p and Sn 5p.", "The remaining notes are on the crystal's structure and ground state.", "r²SCAN puts grey tin, the reference for Sn, about 0.1 eV per atom too far below white tin, the metal (against the real difference in Mehl et al., arXiv:2010.07168). So a metal's formation energy can be about 0.1 eV too high for each Sn atom, as our fit to measured intermetallics also finds, with a wide scatter. That changes its energy above the hull only where elemental Sn is a competing phase."], "structure": {"cell": {"a": 4.69, "c": 4.09}, "sites": [["In", "1a", 0, 0, 0], ["Ga", "2e", 0, 0.5, 0.5], ["Sn", "1c", 0.5, 0.5, 0]], "relaxed_in": "r²SCAN", "starting_structure": "a calculated one from the Alexandria database"}, "values": {"filled_shells": {"In 5s": {"electrons_per_atom": 1.2, "centre_eV": -4.59, "lower_mark_eV": -9.1, "upper_mark_eV": -0.9}, "In 5p": {"electrons_per_atom": 1.7, "centre_eV": -4.35, "lower_mark_eV": -9.3, "upper_mark_eV": -0.7}, "Ga 4s": {"electrons_per_atom": 1.4, "centre_eV": -4.98, "lower_mark_eV": -9.1, "upper_mark_eV": -1.2}, "Ga 4p": {"electrons_per_atom": 1.7, "centre_eV": -3.95, "lower_mark_eV": -9.0, "upper_mark_eV": -0.6}, "Sn 5s": {"electrons_per_atom": 1.5, "centre_eV": -6.48, "lower_mark_eV": -10.1, "upper_mark_eV": -1.8}, "Sn 5p": {"electrons_per_atom": 2.2, "centre_eV": -3.5, "lower_mark_eV": -8.0, "upper_mark_eV": -0.6}}, "states_at_the_fermi_level_per_eV_per_atom": 0.44, "mean_states_per_eV_per_atom_in_ranges_from_the_fermi_level": {"−1.5 to 0 eV": 0.42, "−0.3 to 0 eV": 0.42, "0 to 0.3 eV": 0.46, "0 to 1.5 eV": 0.44}, "shares_at_the_fermi_level_percent": {"Ga 4p": 33, "Sn 5p": 23, "Ga 4s": 14, "In 5p": 13, "In 5s": 9, "Sn 5s": 5, "the rest": 3}, "states_at_the_fermi_level_per_eV_per_atom_of_its_element": {"In 5s": 0.15, "In 5p": 0.23, "Ga 4s": 0.12, "Ga 4p": 0.29, "Sn 5s": 0.096, "Sn 5p": 0.4}}, "ground_state": {"method": "r²SCAN", "program": "our DFT code", "energy_above_hull_meV_per_atom": 161, "magnetic_order": "none"}, "notes_on_the_results": {"notes": ["Within 1.5 eV of the Fermi level the density of states, per eV and atom and averaged over about 0.1 eV, is highest (0.47) at +0.80 eV. Within 1.5 eV of the Fermi level it is lowest (0.40) at −0.35 eV."]}, "run_times": {"this_property": ["Our DFT code, r²SCAN single point with density of states (4 atoms, 576 k-points, 3,136-point k-mesh for the density of states): 24 s on 4 vCPUs (AMD EPYC)."]}}